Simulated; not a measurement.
{"formula": "LiAcSbH", "space_group": "P3m1", "property": "electric field gradients and quadrupole couplings", "method": {"name": "r²SCAN", "program": "dft", "known_error": "In our tests on 74 crystals, 83 quadrupole couplings of various elements lay typically 10% from the measured ones, and within 25% four times in five, though small ones can be far off."}, "notes": ["The gradients are for atoms at rest. Vzz is the tensor's principal value of largest size. A coupling is the size of eQVzz/h, for the isotope's tabulated quadrupole moment Q (Stone, IAEA, INDC(NDS)-0833, 2021).", "Spin–orbit coupling is left out, which can move the gradients at and beside Sb. In our tests it moved some heavy elements' by next to nothing, and Bi's in Bi₂Se₃ by over half.", "We haven't compared a gradient at Ac with measurement, so the known error doesn't cover it.", "Our tests had no ²H.", "The remaining notes are on the crystal's structure and ground state.", "The gap in r²SCAN is typically 20 to 30% too narrow, by our tests."], "structure": {"cell": {"a": 4.598, "c": 4.644}, "sites": [["Li", "1a", 0, 0, 0], ["Ac", "1b", "1/3", "2/3", 0.4608], ["Sb", "1c", "2/3", "1/3", 0.951], ["H", "1a", 0, 0, 0.4292]], "relaxed_in": "r²SCAN", "starting_structure": "a calculated one from the Alexandria database"}, "values": {"sites": {"Li": {"Vzz_1e21_V_per_m2": 0.044, "asymmetry": 0.0, "isotope": "7Li", "quadrupole_coupling_size_MHz": 0.042, "highest_NQR_line_MHz": 0.021}, "Ac": {"Vzz_1e21_V_per_m2": 7.38, "asymmetry": 0.0}, "Sb": {"Vzz_1e21_V_per_m2": 1.12, "asymmetry": 0.0, "Vzz_axis": "along c", "isotope": "121Sb", "quadrupole_coupling_size_MHz": 14.6, "highest_NQR_line_MHz": 4.39}, "H": {"Vzz_1e21_V_per_m2": -0.083, "asymmetry": 0.0, "isotope": "2H", "quadrupole_coupling_size_MHz": 0.0057, "highest_NQR_line_MHz": 0.0043}}}, "ground_state": {"method": "r²SCAN", "program": "dft", "energy_above_hull_meV_per_atom": 0, "magnetic_order": "none"}, "notes_on_the_results": {"notes": ["By Löwdin's projections, Sb's p orbital along the axis of Vzz holds 1.31 electrons, and the two across it 1.36 each on average. These counts move charge from anions to cations, so they compare only between sites with like neighbours, and to about 0.03 electron. In our tests an imbalance of under 0.2 electron followed the gradient poorly."]}, "run_times": {"this_property": ["r²SCAN single point with electric field gradients (4 atoms, 486 k-points): 14 s on 4 vCPUs (Intel Xeon).", "r²SCAN single point (4 atoms, 486 k-points): 13 s on 4 vCPUs (Intel Xeon).", "Together these used 1.8 vCPU-minutes."]}}